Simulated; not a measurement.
{"formula": "Na2Cu(C5O5)2·6H2O", "space_group": "P-1", "property": "band gap", "method": {"name": "HSE06, without phonons or spin–orbit coupling", "program": "dft", "known_error": "In our tests on nine magnetic oxides of copper, HSE06's gap was always wider than the measured one, by 1.4 eV on average."}, "notes": ["The least direct gap is taken within one spin.", "HSE06's band edges were sought on its k-mesh, at points where the ground state's bands lie at or near their edges, and where its own levels pointed to a narrower gap. So a place that symmetry doesn't fix is usually taken from those bands, and is only rough.", "Excitations within a partly filled d shell can absorb light far below this gap.", "Coordinates of k are in the reciprocal axes of the conventional cell.", "The remaining notes are on the crystal's structure and ground state.", "r²SCAN binds monovalent Cu in oxides too weakly against divalent Cu and the metal, by about 0.1 eV for each Cu atom in our test against measurement. So it makes Cu₂O unstable against CuO and Cu, though the real one is stable.", "r²SCAN+rVV10 can choose the wrong magnetic order, or give one to a crystal that really has none."], "caution": "The crystal's structure or ground state is in some doubt; see the notes after the results.", "structure": {"cell": {"a": 6.142, "b": 7.966, "c": 8.753, "alpha": 84.11, "beta": 83.09, "gamma": 70.05}, "sites": [["Na", "2i", 0.2551, 0.0003, 0.422], ["Cu", "1a", 0, 0, 0], ["H", "2i", 0.1558, 0.7666, 0.7114], ["H", "2i", 0.1822, 0.6919, 0.5502], ["H", "2i", 0.3093, 0.1584, 0.9327], ["H", "2i", 0.2683, 0.1714, 0.6949], ["H", "2i", 0.3142, 0.2895, 0.5475], ["H", "2i", 0.4203, 0.9524, 0.8748], ["C", "2i", 0.1984, 0.6363, 0.047], ["C", "2i", 0.2049, 0.6797, 0.2036], ["C", "2i", 0.2611, 0.5111, 0.301], ["C", "2i", 0.2716, 0.4442, 0.0398], ["C", "2i", 0.3099, 0.3644, 0.1975], ["O", "2i", 0.1304, 0.8026, 0.604], ["O", "2i", 0.1389, 0.7522, 0.9361], ["O", "2i", 0.1653, 0.8333, 0.2426], ["O", "2i", 0.2673, 0.4965, 0.4427], ["O", "2i", 0.2782, 0.0475, 0.9119], ["O", "2i", 0.2964, 0.3616, 0.922], ["O", "2i", 0.3484, 0.1666, 0.5927], ["O", "2i", 0.3729, 0.2017, 0.2351]], "relaxed_in": "r²SCAN+rVV10", "starting_structure": "a measured one from the Crystallography Open Database"}, "values": {"band_gap_eV": 2.63, "gap_type": "between opposite spins", "valence_top_at": "zone-boundary point k = (0, 0, 0.5)", "conduction_bottom_at": "zone-boundary point k = (0.5, 0.5, 0)", "least_direct_gap_eV": 2.75, "least_direct_gap_at": "near k = (0.25, 0, 0.25)", "sizes_of_the_largest_moments_within_atomic_spheres_μB": {"Cu": 0.78}}, "ground_state": {"method": "r²SCAN+rVV10", "program": "dft", "energy_above_hull_meV_per_atom": 167, "band_gap_eV": 1.4, "magnetic_order": "ferromagnetic", "kind_of_order_is_decided_in_this_method": false}, "notes_on_the_results": {"notes": ["The valence top is in the minority spin, and the conduction bottom in the other.", "The remaining notes are on the crystal's structure and ground state.", "Its volume ends 5% smaller than in the measured structure from which it began.", "The magnetic order is undecided, since the lowest states are too close to rank with confidence."]}, "run_times": {"this_property": ["HSE06 single point with band energies (41 atoms, 24 k-points, bands at 4 k-points, spin-polarised): 96 s on 16 vCPUs (AMD EPYC)."]}}